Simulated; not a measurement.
{"formula": "C10H26O6P2Sn", "space_group": "P-1", "property": "spin–orbit splittings at the band edges", "method": {"name": "r²SCAN with spin–orbit coupling", "program": "dft", "known_error": "In our tests on 11 semiconductors with no atom heavier than tellurium, r²SCAN's split-off energies were typically 5% under the measured ones (in Carrier and Wei, arXiv:cond-mat/0403409), while its gaps are usually too narrow, and its spin splittings have had only one test against measurement (Sakano et al., arXiv:1205.3005)."}, "notes": ["The bands, and so the gap, were made self-consistent with spin–orbit coupling, with no atom moved.", "The crystal has an inversion, which with time reversal keeps every level twofold, so no band's spins are split.", "Coordinates of k are in the reciprocal axes of the conventional cell.", "The remaining notes are on the crystal's structure and ground state.", "The gap in r²SCAN+rVV10 is typically 20 to 30% too narrow, by our tests."], "structure": {"cell": {"a": 5.099, "b": 7.532, "c": 11.158, "alpha": 85.82, "beta": 81.85, "gamma": 72.85}, "sites": [["Sn", "1a", 0, 0, 0], ["H", "2i", 0.0643, 0.287, 0.8661], ["H", "2i", 0.0689, 0.3851, 0.6545], ["H", "2i", 0.1474, 0.7504, 0.4943], ["H", "2i", 0.1542, 0.8665, 0.2731], ["H", "2i", 0.1652, 0.9663, 0.6951], ["H", "2i", 0.1333, 0.3265, 0.4344], ["H", "2i", 0.1768, 0.088, 0.4644], ["H", "2i", 0.1887, 0.4576, 0.0462], ["H", "2i", 0.2399, 0.619, 0.7741], ["H", "2i", 0.3722, 0.1031, 0.8416], ["H", "2i", 0.3841, 0.2146, 0.6171], ["H", "2i", 0.5101, 0.5071, 0.6608], ["H", "2i", 0.4891, 0.5809, 0.1865], ["C", "2i", 0.0696, 0.1106, 0.7215], ["C", "2i", 0.0764, 0.226, 0.5005], ["C", "2i", 0.1475, 0.1402, 0.8435], ["C", "2i", 0.1588, 0.242, 0.6242], ["C", "2i", 0.4594, 0.5446, 0.7555], ["P", "2i", 0.3473, 0.2892, 0.094], ["O", "2i", 0.1869, 0.1488, 0.1113], ["O", "2i", 0.3778, 0.7588, 0.9855], ["O", "2i", 0.377, 0.3349, 0.2269]], "relaxed_in": "r²SCAN+rVV10", "starting_structure": "a measured one from the Crystallography Open Database"}, "values": {"r²SCAN_gap_without_the_coupling_eV": 5.95, "r²SCAN_gap_with_the_coupling_eV": 5.95, "valence_top_at": "near k = (0, 0.5, 0.17)", "conduction_bottom_at": "zone-boundary point k = (0.5, 0, 0.5)", "valence_spin_splitting_meV": 0, "valence_spin_splitting_coefficient_α_eV_Å": 0, "conduction_spin_splitting_meV": 0, "conduction_spin_splitting_coefficient_α_eV_Å": 0}, "ground_state": {"method": "r²SCAN+rVV10", "program": "dft", "energy_above_hull_meV_per_atom": 101, "magnetic_order": "none"}, "notes_on_the_results": {"notes": ["Without the coupling, neither edge is a threefold level that lies clear of the other bands, so no split-off energy is given."]}, "run_times": {"this_property": ["r²SCAN single point, 2 runs (45 atoms): 6 s (24 k-points) and 43 s (112 k-points) on 16 vCPUs.", "r²SCAN single point with band energies, 2 runs (45 atoms, 24 k-points): 8 s (bands at 23 k-points) and 15 s (bands at 107 k-points) on 16 vCPUs (AMD EPYC).", "r²SCAN+SOC single point with band energies (45 atoms, 24 k-points, with a search for the band edges over many further k-points): 20 s on 16 vCPUs (AMD EPYC).", "Together these used 25 vCPU-minutes."]}}